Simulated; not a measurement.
{"formula": "MnGe", "space_group": "P6_3/mmc", "property": "magnetic moments under pressure", "method": {"name": "r²SCAN, from cells of slightly less and more volume with the shape and atoms relaxed, at 0 K", "program": "dft", "known_error": "In our tests of r²SCAN on three strongly magnetic metals, the net moment's fall with pressure was within 12% of the measured one in two of them, but three times too small in YFe₂, and in 29 crystals whose d ln m/d ln V was 1 or more, another meta-GGA found no magnetic order in half, and typically differed by a factor of two in the rest."}, "notes": ["r²SCAN can give V, Cr or Mn moments that are too large, or that the real metal lacks, and may then make it far too soft. In one test, on ten metals in which a third or more of the atoms were of those elements and had at least 1 μB, three bulk moduli were 24 to 43% below the measured ones, and the rest within 18%.", "The remaining notes are on the crystal's structure and ground state.", "r²SCAN can give a metal moments that are too large, or that the real one lacks, and can choose the wrong order.", "r²SCAN's large moments on Mn made several metals' volumes over 5% too large in our tests."], "values": {"log_moment_slope_with_log_volume": 0.73, "hydrostatic_bulk_modulus_GPa": 91.9}, "measured": ["Measured on MnGe (cubic B20, P213): bulk modulus 106 GPa (powder, neutron diffraction under pressure)."], "structure": {"cell": {"a": 3.587, "c": 5.846}, "sites": [["Mn", "2a", 0, 0, 0], ["Ge", "2c", "1/3", "2/3", 0.25]], "relaxed_in": "r²SCAN", "starting_structure": "a guess, made by putting other elements into another crystal's structure, and relaxing or resizing it with learned potentials"}, "ground_state": {"method": "r²SCAN", "program": "dft", "energy_above_hull_meV_per_atom": 30, "magnetic_order": "ferromagnetic"}, "notes_on_the_results": {"notes": ["With 2% less and more volume (steps of 0.02 in ln V), and the shape and atoms relaxed, in the same magnetic order, the pressure changes by +1.92 and −1.75 GPa, which is a bulk modulus of 91.9 GPa. Each 1% of volume changes a by 0.39% and c by 0.21%.", "The integral of the spin density's size, which is 1.92 μB per atom, changes by −1.46% when squeezed and by +1.47% when stretched, so d ln m/d ln V is 0.73. The net moment changes by −0.022 and +0.020 μB per formula unit.", "The remaining notes are on the crystal's structure and ground state.", "The crystal's relaxation began in space group Cmcm with 4 atoms in the primitive cell, and ended within 0.03 Å of the higher symmetry of space group P6_3/mmc."]}, "run_times": {"this_property": ["r²SCAN relaxation in a fixed cell, 6 runs (4 atoms, 3,456 k-points, spin-polarised): from 25 s (1 step) to 50 s (3 steps) on 16 vCPUs (Intel Xeon), summing to 3.1 min."]}}